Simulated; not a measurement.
{"formula": "BaZnV2O7", "space_group": "P2_1/c", "property": "effective masses", "method": {"name": "r²SCAN without spin–orbit coupling or phonons, as the bare bands' conductivity masses, averaged over each edge's carriers at 300 K", "program": "The DFT code and BoltzTraP2 26.3.1"}, "notes": ["A carrier's mass is the harmonic mean over directions.", "The distance to the next band is the least at one k-point, among the states within 0.1 eV of the edge.", "Coordinates of k are in the reciprocal axes of the conventional cell.", "The remaining notes are on the crystal's structure and ground state.", "In our tests on thirteen oxides of pentavalent V, the gap in r²SCAN was from 13% narrower than the measured one to 30% wider, and more often wider."], "caution": "Some of these results are doubtful; see the notes after them.", "values": {"electron_mass_mₑ": 6.0, "electron_masses_by_direction_mₑ": {"at 3° from a": 2.4, "along b": 25, "at 3° from the normal to the ab plane": 26}, "electron_density_of_states_mass_mₑ": 9.6, "effective_density_of_conduction_states_at_300_K_per_cm3": 7.5e+20, "conduction_bottom_at": "zone-boundary point k = (0, 0.5, 0)", "distance_to_the_next_conduction_band_eV": 0.0, "hole_mass_mₑ": 5.2, "hole_masses_by_direction_mₑ": {"at 2° from a": 2.1, "at 2° from the normal to the ab plane": 20, "along b": 24}, "hole_density_of_states_mass_mₑ": 6.0, "effective_density_of_valence_states_at_300_K_per_cm3": 3.7e+20, "valence_top_at": "Γ", "distance_to_the_next_valence_band_eV": 0.0}, "structure": {"cell": {"a": 5.561, "b": 15.182, "c": 8.762, "beta": 122.33}, "sites": [["Ba", "4e", 0.069, 0.2161, 0.353], ["Zn", "4e", 0.0728, 0.5494, 0.867], ["V", "4e", 0.4161, 0.0631, 0.2134], ["V", "4e", 0.4165, 0.6323, 0.6668], ["O", "4e", 0.2185, 0.1421, 0.7099], ["O", "4e", 0.2222, 0.5534, 0.1311], ["O", "4e", 0.2397, 0.053, 0.3216], ["O", "4e", 0.2694, 0.7156, 0.5234], ["O", "4e", 0.2976, 0.6369, 0.808], ["O", "4e", 0.312, 0.5268, 0.5581], ["O", "4e", 0.3495, 0.1616, 0.1201]], "relaxed_in": "r²SCAN", "starting_structure": "a calculated one from the Materials Project"}, "ground_state": {"method": "r²SCAN", "program": "dft", "energy_above_hull_meV_per_atom": 0, "magnetic_order": "none"}, "notes_on_the_results": {"notes": ["The conduction band comes within 0.02 eV of its bottom at Γ too.", "Two bands meet at the conduction bottom.", "The remaining notes are on the crystal's structure and ground state.", "Learned potentials relaxed some other structures of this formula and put them higher, and DFT didn't calculate them, so one may still be lower."], "on_the_method": {"known_error": "We have no test on bands as narrow as its electrons' and holes', whose masses depend strongly on the functional, and whose real carriers often hop as small polarons."}}, "run_times": {"this_property": ["r²SCAN single point with band energies, 6 runs (44 atoms, 18 k-points): from 15 s (bands at 1 k-point) to 2.7 min (bands at 320 k-points) on 16 vCPUs (AMD EPYC), summing to 8.4 min.", "BoltzTraP2, band interpolation and Boltzmann transport (44 atoms, 21 bands, 314 irreducible k-points): 6 s on 4 vCPUs (Intel Xeon).", "Together these used 2.3 vCPU-hours."]}}